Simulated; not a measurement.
{"formula": "Pb2Pd(SeO3)2Cl2", "space_group": "P2_1/c", "property": "band gap under pressure", "method": {"name": "r²SCAN, from cells of slightly less and more volume with the shape and atoms relaxed, at 0 K", "program": "dft", "known_error": "In our tests of r²SCAN on nine mostly stiff crystals without moments, the gap's dE/d ln V was on average 1.0 eV from the measured one and its dE/dP 7 meV per GPa, though a soft crystal's error per GPa can be many times that."}, "notes": ["The slopes leave out spin–orbit coupling, which can change them.", "The remaining notes are on the crystal's structure and ground state.", "In our tests on compounds of Rh, Ir, Pd, Pt or Au with oxygen or a halogen, the gap in r²SCAN was typically 30 to 50% narrower than HSE06's, which may itself be too wide."], "caution": "Some of these results are doubtful; see the notes after them.", "structure": {"cell": {"a": 8.354, "b": 5.285, "c": 13.144, "beta": 124.04}, "sites": [["Pb", "4e", 0.3365, 0.0591, 0.8063], ["Pd", "2a", 0, 0, 0], ["Se", "4e", 0.2894, 0.0371, 0.5258], ["Cl", "4e", 0.0593, 0.5844, 0.6903], ["O", "4e", 0.1723, 0.2003, 0.5807], ["O", "4e", 0.4309, 0.2348, 0.0242], ["O", "4e", 0.4391, 0.6152, 0.1621]], "relaxed_in": "r²SCAN", "starting_structure": "a calculated one from the Materials Project"}, "values": {"gap_slope_with_pressure_meV_per_GPa": -21.1, "gap_slope_with_log_volume_eV": 0.73, "least_direct_gap_slope_with_log_volume_eV": 0.74, "hydrostatic_bulk_modulus_GPa": 34.8}, "ground_state": {"method": "r²SCAN", "program": "dft", "energy_above_hull_meV_per_atom": 0, "band_gap_eV": 1.85, "band_gap_with_spin_orbit_eV": 1.8, "magnetic_order": "none"}, "notes_on_the_results": {"notes": ["With 2% less and more volume (steps of 0.02 in ln V), and the shape and atoms relaxed, the pressure changes by +0.75 and −0.64 GPa, which is a bulk modulus of 34.8 GPa. Each 1% of volume changes a by 0.53%, b by 0.09% and c by 0.33%, and the angles too.", "The r²SCAN gap changes by −15 meV when squeezed and by +15 meV when stretched, so dE/d ln V is 0.73 eV and dE/dP is −21.1 meV per GPa.", "The least direct gap changes by −17 meV when squeezed and by +13 meV when stretched, so its dE/d ln V is 0.74 eV and its dE/dP is −21.2 meV per GPa.", "A slope of under 1 eV in the volume is within the method's error, so even its sign is unsure."]}, "run_times": {"this_property": ["r²SCAN relaxation in a fixed cell, 9 runs (26 atoms, 90 k-points): from 21 s (1 step) to 60 s (6 steps) on 16 vCPUs (AMD EPYC), summing to 6.9 min.", "r²SCAN single point with band energies, 3 runs (26 atoms, 24 k-points, bands at 33 k-points): 12 to 14 s each on 16 vCPUs (AMD EPYC), summing to 39 s.", "Together these used 2.0 vCPU-hours."]}}